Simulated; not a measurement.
{"material": "amorphous SiO₂/largely crystalline HfO₂ with an oxide layer of 50% Ga and 50% Sn", "family": "dipole layers between amorphous silica and largely crystalline hafnia", "design": {"dopant": "Sn", "codopant": "Ga", "share": 50}, "added_cations_1e14_per_cm2": {"Ga": 3.63, "Sn": 3.63}, "method": "Learned potentials made this structure. NEP89 quenched the two films, and PET-MAD relaxed them, and then, with every mass set to 25 u, melted the middle of the stack at 5000 K, held it at 3200 K for 4.5 ps, cooled it to 1400 K in 9 ps and then to 100 K, and relaxed it. r²SCAN at 500 eV (PAW, Γ point, dipole correction) then relaxed it for up to 12 steps, towards 0.12 eV/Å. Atoms tagged 0 stayed where the potentials put them, and those tagged 2 moved as one body. The undoped stacks' and crystalline oxides' values were calculated beforehand in the DFT code, with the same PAW files. A threshold shift is the vacuum step of a blank, which is the same stack with a layer of HfO₂, less this stack's.", "check_against_measurements": "This method missed its check: for six elements, differences between mean shifts were 0.32 V off, where 0.25 was allowed and predicting no change gives 0.44. That supports a large change's direction, and not its size. The other quantities are unchecked. No measured shift was compared for Ga. No measured shift was compared for Sn.", "limits": "There is no silicon channel, gate metal or fixed charge, and the layer was put at the interface by hand. The potentials have no explicit long-range electrostatics. PET-MAD's energies favour large dipoles more than r²SCAN's do, so it probably exaggerates differences between layers. The slab's free faces can set its gap. The melt's height is fixed by an assumed volume for each oxide, which the added thickness mostly repeats.", "note": "This is one small glass. Its step scatters from glass to glass by 0.6 to 1.2 V, depending on the layer, so only the mean of many is a prediction. A state's shares are as the DFT code divides it among the atoms, and another division would give other shares.", "zero_of_the_shifts": "The blank only adds HfO₂ to HfO₂, which should shift nothing, yet its vacuum step lies 0.26 ± 0.05 V from that of the stack with no layer, for an unknown cause. So the zero of these shifts is unsure by about that much, and those from the blank were mostly more negative than the measured ones.", "threshold_shift_of_all_cells_V": {"mean": 0.035, "standard_error": 0.071, "cells": 122, "mean_from_the_stack_with_no_layer": 0.296}, "r2SCAN": {"vacuum_step_hafnia_less_silica_eV": -1.113, "slab_gap_eV": 2.762, "highest_filled_state_shares": {"Si": 0.0, "O": 0.96, "Hf": 0.04, "Ga": 0.0, "Sn": 0.0}, "lowest_empty_state_shares": {"Si": 0.01, "O": 0.56, "Hf": 0.06, "Ga": 0.04, "Sn": 0.33}, "threshold_shift_V": -0.36, "largest_force_left_eV_per_angstrom": 0.109, "dopants": {"Ga": {"effective_coordination_number": 4.04, "oxygen_bond_angstrom": 1.872, "share_of_its_oxygens_on_Si": 0.31, "share_of_its_oxygens_on_Hf": 0.62}, "Sn": {"effective_coordination_number": 4.88, "oxygen_bond_angstrom": 2.008, "share_of_its_oxygens_on_Si": 0.29, "share_of_its_oxygens_on_Hf": 0.53}}, "Si_O_Si_bridges": 44, "oxygens_on_one_Si": 8, "O_O_bonds": 0}, "structure_from_the_learned_potentials": {"cell_angstrom": [10.5, 10.5, 29.0], "elements": "Si Si O O O O O Si O O Si O O O Si O O O Si O O Si Si O O O O Si O O O O Si O Si O Si O Si O O O O O Si O Si Si Si O O Si Si O O O O O O Si O O O O O Si O Si Si O Si O O O O Hf O Hf Hf Hf O O O O O O Hf Hf Hf O O O Hf Hf Hf O O O O O Hf O O O O Hf Hf O O Hf O Hf O O O Hf Hf O O O Hf Hf O O Hf O Hf Hf O Hf O Hf O O O O O O O O O O O O O O O Ga O Sn O O Sn O Sn O O O Ga O O Ga O Sn O Ga", "tags": "0001110101000000110010010001101100011110110111111000000001011011000101102221221221121121121221121121222211112222121212121211112221221111111122221111111111111111111111", "positions_angstrom": [[7.484, 8.54, 6.261], [7.099, 0.85, 6.25], [1.597, 6.34, 5.919], [4.647, 1.183, 17.325], [3.998, 2.771, 13.39], [8.215, 9.369, 11.621], [4.735, 9.194, 8.928], [1.706, 8.733, 11.628], [6.748, 2.186, 5.383], [10.11, 0.714, 11.238], [2.865, 2.581, 6.386], [6.34, 3.605, 7.494], [8.898, 7.745, 6.308], [1.711, 3.65, 5.949], [1.023, 4.974, 6.56], [5.766, 0.5, 7.15], [2.452, 4.814, 12.819], [6.451, 6.965, 11.289], [5.43, 6.338, 6.025], [4.28, 2.982, 5.746], [5.769, 2.095, 11.615], [6.027, 9.98, 8.4], [9.657, 0.68, 8.08], [10.051, 3.174, 11.461], [5.428, 6.012, 7.64], [2.886, 7.628, 7.876], [1.308, 4.886, 8.162], [4.686, 3.284, 11.966], [1.605, 6.025, 10.452], [9.919, 5.189, 6.369], [6.549, 0.325, 9.691], [10.47, 5.616, 12.438], [6.574, 5.019, 8.277], [10.076, 2.051, 8.874], [5.82, 3.424, 5.953], [1.685, 2.099, 10.277], [5.412, 0.742, 10.791], [1.558, 1.661, 14.115], [1.541, 5.92, 12.109], [6.456, 7.503, 5.595], [4.046, 1.032, 9.955], [9.72, 5.149, 9.936], [7.07, 8.876, 7.809], [1.992, 7.422, 12.542], [6.605, 5.373, 11.347], [6.452, 4.783, 9.845], [9.543, 4.705, 11.482], [2.09, 0.115, 14.083], [9.52, 9.781, 10.772], [3.097, 2.569, 7.986], [2.08, 8.963, 5.79], [1.762, 10.338, 6.62], [2.645, 7.499, 6.271], [8.332, 1.097, 7.27], [2.472, 10.2, 8.064], [7.482, 9.965, 5.45], [10.321, 6.966, 8.319], [2.623, 8.78, 10.306], [4.007, 6.961, 5.582], [0.538, 5.811, 9.253], [1.986, 9.998, 12.599], [2.395, 1.121, 5.865], [9.374, 9.974, 9.153], [3.791, 3.473, 10.602], [0.201, 0.15, 6.95], [9.241, 6.435, 7.198], [7.943, 5.784, 7.89], [0.09, 2.037, 10.447], [3.154, 8.936, 8.798], [0.161, 8.683, 11.132], [3.134, 2.334, 9.613], [5.884, 4.93, 5.297], [5.696, 4.227, 21.686], [5.698, 7.728, 21.68], [8.224, 0.734, 21.881], [9.743, 6.144, 16.754], [8.221, 7.732, 21.878], [4.44, 0.727, 23.264], [5.692, 0.811, 19.369], [9.689, 4.23, 23.276], [2.97, 7.724, 21.871], [2.109, 0.436, 18.057], [4.538, 9.551, 19.207], [0.449, 0.74, 21.682], [0.992, 2.695, 17.582], [1.352, 5.979, 20.008], [4.441, 4.225, 23.269], [0.26, 2.266, 15.745], [0.66, 7.874, 19.533], [5.73, 2.479, 23.644], [8.87, 2.526, 16.663], [0.445, 4.228, 21.693], [9.69, 7.73, 23.264], [8.246, 2.98, 18.603], [0.748, 4.16, 19.191], [3.29, 2.473, 23.698], [1.721, 9.496, 20.142], [6.109, 0.28, 15.096], [0.481, 9.482, 23.627], [8.013, 5.497, 16.019], [1.858, 9.478, 22.159], [0.447, 7.726, 21.682], [2.974, 0.73, 21.873], [3.291, 9.475, 23.685], [9.391, 4.64, 18.526], [0.678, 0.754, 19.584], [5.159, 4.429, 19.644], [7.331, 0.816, 18.033], [8.54, 5.985, 23.697], [9.693, 0.731, 23.267], [5.7, 0.738, 21.684], [1.854, 2.478, 22.172], [0.606, 3.927, 14.916], [5.729, 9.478, 23.631], [4.448, 2.404, 19.578], [7.106, 5.98, 22.169], [3.059, 2.303, 17.997], [8.221, 4.231, 21.89], [1.102, 5.479, 17.373], [3.291, 5.98, 23.695], [5.667, 7.744, 19.574], [7.108, 9.482, 22.168], [1.813, 2.483, 20.001], [2.106, 7.909, 18.108], [8.201, 9.134, 18.372], [6.938, 2.472, 20.07], [4.438, 7.725, 23.259], [1.853, 5.975, 22.172], [8.542, 9.481, 23.696], [3.056, 6.129, 17.515], [0.48, 5.982, 23.643], [7.106, 2.481, 22.174], [4.484, 5.565, 16.203], [8.022, 4.889, 11.959], [6.962, 9.522, 20.023], [1.27, 9.86, 15.248], [6.364, 4.041, 18.072], [6.586, 5.922, 20.121], [9.774, 2.25, 19.574], [9.874, 9.72, 19.331], [8.542, 2.48, 23.703], [5.729, 5.979, 23.636], [0.482, 2.477, 23.646], [2.97, 4.226, 21.886], [5.946, 8.144, 14.057], [3.153, 4.31, 18.516], [8.531, 9.612, 16.466], [3.205, 9.439, 17.897], [3.128, 2.872, 15.897], [4.674, 1.774, 15.234], [6.341, 2.896, 15.417], [5.232, 10.013, 11.824], [7.76, 0.977, 15.962], [4.283, 6.347, 19.121], [6.526, 8.629, 12.27], [4.076, 8.514, 16.55], [5.466, 4.67, 12.261], [9.556, 7.462, 18.287], [2.284, 3.502, 14.088], [3.678, 0.081, 14.551], [6.803, 7.795, 18.013], [10.024, 9.36, 15.356], [10.1, 7.558, 15.478], [6.258, 4.758, 16.201], [9.478, 0.737, 14.863], [4.976, 9.194, 15.153]]}, "structure_after_r2SCAN": {"cell_angstrom": [10.5, 10.5, 29.0], "elements": "Si Si O O O O O Si O O Si O O O Si O O O Si O O Si Si O O O O Si O O O O Si O Si O Si O Si O O O O O Si O Si Si Si O O Si Si O O O O O O Si O O O O O Si O Si Si O Si O O O O Hf O Hf Hf Hf O O O O O O Hf Hf Hf O O O Hf Hf Hf O O O O O Hf O O O O Hf Hf O O Hf O Hf O O O Hf Hf O O O Hf Hf O O Hf O Hf Hf O Hf O Hf O O O O O O O O O O O O O O O Ga O Sn O O Sn O Sn O O O Ga O O Ga O Sn O Ga", "tags": "0001110101000000110010010001101100011110110111111000000001011011000101102221221221121121121221121121222211112222121212121211112221221111111122221111111111111111111111", "positions_angstrom": [[7.484, 8.54, 6.261], [7.099, 0.85, 6.25], [1.597, 6.34, 5.919], [4.666, 1.519, 16.955], [4.033, 2.805, 13.1], [8.275, 9.501, 11.691], [4.735, 9.194, 8.928], [1.696, 8.785, 11.593], [6.748, 2.186, 5.383], [10.226, 0.728, 11.196], [2.865, 2.581, 6.386], [6.34, 3.605, 7.494], [8.898, 7.745, 6.308], [1.711, 3.65, 5.949], [1.023, 4.974, 6.56], [5.766, 0.5, 7.15], [2.615, 4.961, 12.624], [6.532, 7.067, 11.19], [5.43, 6.338, 6.025], [4.28, 2.982, 5.746], [5.905, 2.221, 11.449], [6.027, 9.98, 8.4], [9.657, 0.68, 8.08], [10.003, 3.181, 11.464], [5.428, 6.012, 7.64], [2.886, 7.628, 7.876], [1.308, 4.886, 8.162], [4.804, 3.396, 11.786], [1.644, 6.158, 10.376], [9.919, 5.189, 6.369], [6.564, 0.334, 9.668], [10.561, 5.665, 12.366], [6.574, 5.019, 8.277], [10.076, 2.051, 8.874], [5.82, 3.424, 5.953], [1.71, 2.282, 10.29], [5.45, 0.826, 10.757], [1.619, 1.888, 13.77], [1.606, 6.026, 12.016], [6.456, 7.503, 5.595], [4.038, 1.094, 9.994], [9.776, 5.135, 9.922], [7.07, 8.876, 7.809], [2.009, 7.508, 12.533], [6.686, 5.476, 11.309], [6.513, 4.809, 9.847], [9.592, 4.74, 11.476], [2.056, 0.329, 13.914], [9.554, 9.827, 10.762], [3.097, 2.569, 7.986], [2.08, 8.963, 5.79], [1.762, 10.338, 6.62], [2.645, 7.499, 6.271], [8.332, 1.097, 7.27], [2.472, 10.2, 8.064], [7.482, 9.965, 5.45], [10.321, 6.966, 8.319], [2.635, 8.805, 10.298], [4.007, 6.961, 5.582], [0.56, 5.834, 9.232], [1.959, 10.081, 12.503], [2.395, 1.121, 5.865], [9.356, 9.984, 9.152], [3.908, 3.6, 10.435], [0.201, 0.15, 6.95], [9.241, 6.435, 7.198], [7.943, 5.784, 7.89], [0.119, 2.093, 10.436], [3.154, 8.936, 8.798], [0.156, 8.689, 11.1], [3.16, 2.408, 9.599], [5.884, 4.93, 5.297], [5.686, 4.658, 21.142], [5.688, 8.158, 21.135], [8.213, 1.164, 21.336], [9.707, 6.512, 16.213], [8.21, 8.162, 21.333], [4.429, 1.158, 22.719], [5.692, 1.225, 18.874], [9.679, 4.66, 22.731], [2.959, 8.155, 21.326], [2.122, 0.841, 17.57], [4.498, 9.952, 18.801], [0.438, 1.171, 21.138], [0.965, 2.998, 17.119], [1.294, 6.404, 19.467], [4.43, 4.656, 22.725], [0.213, 2.466, 15.316], [0.568, 8.29, 19.015], [5.719, 2.91, 23.099], [8.87, 2.854, 16.186], [0.435, 4.658, 21.148], [9.679, 8.161, 22.72], [8.238, 3.399, 18.082], [0.738, 4.59, 18.65], [3.28, 2.904, 23.154], [1.688, 9.91, 19.588], [6.075, 0.462, 14.736], [0.471, 9.913, 23.082], [8.002, 5.768, 15.444], [1.847, 9.909, 21.615], [0.437, 8.157, 21.137], [2.963, 1.161, 21.329], [3.28, 9.906, 23.14], [9.386, 5.063, 17.947], [0.632, 1.198, 19.038], [5.134, 4.862, 19.111], [7.321, 1.215, 17.537], [8.529, 6.416, 23.153], [9.682, 1.162, 22.723], [5.69, 1.168, 21.14], [1.843, 2.908, 21.628], [0.617, 4.118, 14.534], [5.719, 9.909, 23.087], [4.451, 2.844, 19.111], [7.095, 6.41, 21.624], [3.055, 2.711, 17.583], [8.211, 4.661, 21.345], [1.09, 5.893, 16.78], [3.281, 6.411, 23.151], [5.632, 8.153, 19.027], [7.098, 9.913, 21.623], [1.814, 2.901, 19.474], [1.983, 8.285, 17.607], [8.168, 9.53, 17.843], [6.935, 2.895, 19.534], [4.428, 8.155, 22.714], [1.843, 6.405, 21.627], [8.532, 9.912, 23.151], [3.047, 6.576, 16.958], [0.47, 6.413, 23.099], [7.095, 2.912, 21.63], [4.475, 5.903, 15.663], [8.087, 5.01, 11.96], [6.955, 9.923, 19.488], [1.062, 10.316, 15.086], [6.333, 4.446, 17.528], [6.574, 6.348, 19.563], [9.76, 2.725, 19.084], [9.854, 10.155, 18.76], [8.531, 2.911, 23.158], [5.719, 6.41, 23.091], [0.471, 2.908, 23.102], [2.96, 4.657, 21.342], [5.952, 8.218, 13.96], [3.1, 4.736, 17.984], [8.441, 10.006, 15.953], [3.1, 9.782, 17.594], [3.232, 3.209, 15.524], [4.675, 1.953, 14.901], [6.348, 3.114, 14.981], [5.278, 10.129, 11.828], [7.699, 1.374, 15.465], [4.248, 6.755, 18.593], [6.569, 8.717, 12.204], [4.008, 8.69, 16.308], [5.54, 4.775, 12.219], [9.499, 7.862, 17.727], [2.355, 3.688, 13.867], [3.605, 0.228, 14.443], [6.733, 8.239, 17.436], [9.854, 9.718, 14.804], [9.947, 7.922, 14.873], [6.229, 5.072, 15.632], [9.334, 1.09, 14.278], [5.001, 9.368, 14.969]]}, "run_times": ["melt and quench of 2 cells with the learned potential PET-MAD, 64 runs (166 atoms): 2,485 to 5,979 s each on 4 vCPUs (AMD EPYC, Intel Xeon).", "r²SCAN relaxation, 128 runs (166 atoms): 150 to 1,558 s each on 16 vCPUs (AMD EPYC, Intel Xeon).", "HSE06 single point, 4 runs (166 atoms): 434 to 637 s each on 16 vCPUs (AMD EPYC)."]}